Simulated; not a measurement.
{"formula": "AsSeI", "space_group": "P2_1/c", "property": "the band gap in LAK, TASK, mTASK or HLE17, semilocal stand-ins for a hybrid", "method": {"name": "a meta-GGA made for gaps, starting from the crystal as relaxed in r²SCAN+rVV10", "program": "VASP 6.6.1", "settings": {"functional": "HLE17"}, "run_in": "HLE17", "in_general": "Each meta-GGA is self-consistent on the ground state's structure and magnetic order, without spin–orbit coupling. Against measured gaps, our mean signed errors for s–p semiconductors and for insulators over 4.5 eV were: TASK +0.1 and −0.5 eV, mTASK +0.4 and +0.5, LAK −0.2 and −2.4, HLE17 −0.3 and −1.7, and r²SCAN −0.6 and −2.5. All were low for oxides with empty d shells, and TASK averaged −0.7 in oxides and fluorides. VASP gives the levels, and our own scripts find the band edges. Any check in GPAW calls Libxc through a wrapper of our own for LAK and HLE17, and makes some of its PAW files afresh.", "caveats": ["HLE17's authors scaled its exchange and correlation empirically, partly to match semiconductors' measured band gaps, and this crystal may have been among those used."]}, "values": {"band_gap_in_HLE17_in_eV": 1.65, "excess_of_the_least_direct_gap_over_the_band_gap_in_HLE17_in_eV": 0.04}, "structure": {"cell": {"a": 8.903, "b": 4.097, "c": 13.001, "beta": 130.51}, "sites": [["As", "4e", 0.2207, 0.1269, 0.3616], ["Se", "4e", 0.0882, 0.5458, 0.1853], ["I", "4e", 0.3587, -0.0036, 0.0808]], "relaxed_in": "r²SCAN+rVV10", "starting_structure": "a measured one from the Crystallography Open Database"}, "notes_on_the_results": {"notes": ["Band gap in HLE17, by VASP, on the structure that r²SCAN+rVV10 gave: 1.65 eV, indirect, from Γ to the zone-boundary point k = (0.5, 0, 0). The least direct gap is 1.68 eV, at the zone-boundary point k = (0.5, 0, 0). Here k is in the reciprocal axes of the conventional cell.", "Band gap in r²SCAN+rVV10 itself, by our DFT code in the ground state: 1.58 eV, indirect, from Γ to the zone-boundary point k = (0.5, 0, 0)."]}, "run_times": {"this_calculation": ["VASP, HLE17 ground state and band-edge search (12 atoms, 30 k-points): 3.9 min on 16 vCPUs (Intel Xeon)."]}}